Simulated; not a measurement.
{"formula": "MgAlCrS4", "space_group": "Imma", "property": "effective masses", "method": {"name": "r²SCAN without spin–orbit coupling or phonons, as the bare bands' conductivity masses, averaged over each edge's carriers at 300 K", "program": "The DFT code and BoltzTraP2 26.3.1", "known_error": "We have no test on magnets, whose masses depend strongly on the functional."}, "notes": ["A carrier's mass is the harmonic mean over directions.", "The distance to the next band is the least at one k-point, among the states within 0.1 eV of the edge.", "The moments are held in their order, which a real crystal may have lost at 300 K. Another order, even of nearly the same energy, can halve or double a heavy mass.", "The remaining notes are on the crystal's structure and ground state.", "r²SCAN can choose the wrong magnetic order, or give one to a crystal that really has none."], "caution": "Some of these results are doubtful; see the notes after them.", "structure": {"cell": {"a": 7.168, "b": 7.218, "c": 10.189}, "sites": [["Mg", "4e", 0, 0.25, 0.6266], ["Al", "4c", 0.25, 0.25, 0.25], ["Cr", "4a", 0, 0, 0], ["S", "8h", 0, 0.0246, 0.2379], ["S", "8i", 0.2263, 0.25, 0.013]], "relaxed_in": "r²SCAN", "starting_structure": "a calculated one from the Materials Project"}, "values": {"electron_mass_mₑ": 0.89, "electron_masses_by_direction_mₑ": {"along b": 0.62, "along a": 0.81, "along c": 1.9}, "electron_density_of_states_mass_mₑ": 1.4, "effective_density_of_conduction_states_at_300_K_per_cm3": 4.3e+19, "distance_to_the_next_conduction_band_of_its_spin_eV": 0.0, "hole_mass_mₑ": 2.9, "hole_masses_by_direction_mₑ": {"along b": 2.0, "along c": 3.0, "along a": 4.7}, "hole_density_of_states_mass_mₑ": 3.3, "effective_density_of_valence_states_at_300_K_per_cm3": 1.5e+20, "distance_to_the_next_valence_band_of_its_spin_eV": 0.0}, "ground_state": {"method": "r²SCAN", "program": "dft", "energy_above_hull_meV_per_atom": 5, "magnetic_order": "antiferromagnetic"}, "notes_on_the_results": {"notes": ["Two bands of one spin meet at the conduction bottom.", "The magnetic cell is twice as large as the crystal's primitive cell. That folds the bands, so the next band can be the same one, brought from another wavevector.", "The remaining notes are on the crystal's structure and ground state.", "Without a U, the gap in r²SCAN of a compound with moments on an open d shell can be several times too narrow."]}, "run_times": {"this_property": ["r²SCAN single point with band energies, 7 runs (28 atoms, 72 k-points, spin-polarised): from 15 s (bands at 1 k-point) to 3.2 min (bands at 246 k-points) on 16 vCPUs, summing to 10 min.", "BoltzTraP2, band interpolation and Boltzmann transport (28 atoms, 24 bands, 621 irreducible k-points): 14 s on 4 vCPUs (AMD EPYC).", "Together these used 2.7 vCPU-hours."]}}